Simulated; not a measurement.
{"formula": "La2Rh3IrGe4", "space_group": "P-4m2", "property": "electric field gradients and quadrupole couplings", "method": {"name": "r²SCAN", "program": "dft", "known_error": "These runs use's own PAW data, which differ from the ground state's."}, "notes": ["The gradients are for atoms at rest. Vzz is the tensor's principal value of largest size. A coupling is the size of eQVzz/h, for the isotope's tabulated quadrupole moment Q (Stone, IAEA, INDC(NDS)-0833, 2021). A site's number counts its element's sites in the structure's order.", "Spin–orbit coupling is left out, which can move the gradients at and beside Ir. In our tests it moved some heavy elements' by next to nothing, and Bi's in Bi₂Se₃ by over half."], "caution": "Some of these results are doubtful; see the notes after them.", "values": {"sites": {"La": {"Vzz_1e21_V_per_m2": -6.58, "asymmetry": 0.1, "isotope": "139La", "quadrupole_coupling_size_MHz": 32.8, "highest_NQR_line_MHz": 7.02}, "Rh1": {"Vzz_1e21_V_per_m2": -3.08, "asymmetry": 0.0}, "Rh2": {"Vzz_1e21_V_per_m2": -3.17, "asymmetry": 0.0}, "Rh3": {"Vzz_1e21_V_per_m2": -3.97, "asymmetry": 0.0}, "Ir": {"Vzz_1e21_V_per_m2": -6.71, "asymmetry": 0.0, "Vzz_axis": "along c", "isotope": "191Ir", "quadrupole_coupling_size_MHz": 132, "highest_NQR_line_MHz": 66.1}, "Ge1": {"Vzz_1e21_V_per_m2": 5.44, "asymmetry": 0.23, "isotope": "73Ge", "quadrupole_coupling_size_MHz": 25.8, "highest_NQR_line_MHz": 4.28}, "Ge2": {"Vzz_1e21_V_per_m2": 6.41, "asymmetry": 0.0, "isotope": "73Ge", "quadrupole_coupling_size_MHz": 30.4, "highest_NQR_line_MHz": 5.06}}}, "structure": {"cell": {"a": 4.191, "c": 10.647}, "sites": [["La", "2g", 0, 0.5, 0.2512], ["Rh", "1a", 0, 0, 0], ["Rh", "1b", 0.5, 0.5, 0], ["Rh", "1c", 0.5, 0.5, 0.5], ["Ir", "1d", 0, 0, 0.5], ["Ge", "2g", 0, 0.5, 0.6226], ["Ge", "2g", 0, 0.5, 0.879]], "relaxed_in": "r²SCAN", "starting_structure": "a calculated one from the Materials Project"}, "ground_state": {"method": "r²SCAN", "program": "dft", "energy_above_hull_meV_per_atom": 0, "magnetic_order": "none"}, "notes_on_the_results": {"notes": ["By Löwdin's projections in the DFT code, Ir's d orbitals hold 8.05 electrons, and dxy + dx²−y² − (dxz + dyz)/2 − dz² is −0.11, with z along the axis of Vzz. These counts move charge from anions to cations, so they compare only between sites with like neighbours, and to about 0.03 electron. A positive imbalance makes Vzz more positive, but uneven p orbitals, which aren't counted, often outweigh it.", "The gradient at Ir is less sure than the known error says.", "At La, Rh1, Rh2, Rh3, Ge1 and Ge2, a coarser mesh of k-points may change the gradient by up to a quarter, or by 0.04 × 10²¹ V/m² where it is small."]}, "run_times": {"this_property": ["r²SCAN single point with electric field gradients (10 atoms, 2,250 k-points): 1.8 min on 4 vCPUs (Intel Xeon).", "r²SCAN single point with electric field gradients on a coarser k-mesh as a check (10 atoms, 968 k-points): 94 s on 4 vCPUs (Intel Xeon).", "r²SCAN single point (10 atoms, 486 k-points): 52 s on 4 vCPUs (AMD EPYC).", "Together these used 17 vCPU-minutes."]}}